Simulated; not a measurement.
{"material": "amorphous SiO₂/largely crystalline HfO₂ with an oxide layer of 50% Ce and 50% W", "family": "dipole layers between amorphous silica and largely crystalline hafnia", "design": {"dopant": "Ce", "codopant": "W", "share": 50}, "added_cations_1e14_per_cm2": {"Ce": 3.63, "W": 3.63}, "method": "Learned potentials made this structure. NEP89 quenched the two films, and PET-MAD relaxed them, and then, with every mass set to 25 u, melted the middle of the stack at 5000 K, held it at 3200 K for 4.5 ps, cooled it to 1400 K in 9 ps and then to 100 K, and relaxed it. r²SCAN at 500 eV (PAW, Γ point, dipole correction) then relaxed it for up to 12 steps, towards 0.12 eV/Å. Atoms tagged 0 stayed where the potentials put them, and those tagged 2 moved as one body. The undoped stacks' and crystalline oxides' values were calculated beforehand in the DFT code, with the same PAW files. A threshold shift is the vacuum step of a blank, which is the same stack with a layer of HfO₂, less this stack's.", "check_against_measurements": "This method missed its check: for six elements, differences between mean shifts were 0.32 V off, where 0.25 was allowed and predicting no change gives 0.44. That supports a large change's direction, and not its size. The other quantities are unchecked. No measured shift was compared for Ce. No measured shift was compared for W.", "limits": "There is no silicon channel, gate metal or fixed charge, and the layer was put at the interface by hand. The potentials have no explicit long-range electrostatics. PET-MAD's energies favour large dipoles more than r²SCAN's do, so it probably exaggerates differences between layers. The slab's free faces can set its gap. The melt's height is fixed by an assumed volume for each oxide, which the added thickness mostly repeats.", "note": "This is one small glass. Its step scatters from glass to glass by 0.6 to 1.2 V, depending on the layer, so only the mean of many is a prediction. A state's shares are as the DFT code divides it among the atoms, and another division would give other shares.", "zero_of_the_shifts": "The blank only adds HfO₂ to HfO₂, which should shift nothing, yet its vacuum step lies 0.26 ± 0.05 V from that of the stack with no layer, for an unknown cause. So the zero of these shifts is unsure by about that much, and those from the blank were mostly more negative than the measured ones.", "threshold_shift_of_all_cells_V": {"mean": -0.465, "standard_error": 0.059, "cells": 124, "mean_from_the_stack_with_no_layer": -0.196}, "r2SCAN": {"vacuum_step_hafnia_less_silica_eV": -0.469, "slab_gap_eV": 0.935, "highest_filled_state_shares": {"O": 0.96, "Si": 0.0, "Hf": 0.04, "Ce": 0.0, "W": 0.0}, "lowest_empty_state_shares": {"O": 0.04, "Si": 0.0, "Hf": 0.0, "Ce": 0.96, "W": 0.0}, "threshold_shift_V": -0.499, "largest_force_left_eV_per_angstrom": 0.077, "dopants": {"Ce": {"effective_coordination_number": 4.58, "oxygen_bond_angstrom": 2.198, "share_of_its_oxygens_on_Si": 0.5, "share_of_its_oxygens_on_Hf": 0.17}, "W": {"effective_coordination_number": 4.71, "oxygen_bond_angstrom": 1.832, "share_of_its_oxygens_on_Si": 0.21, "share_of_its_oxygens_on_Hf": 0.42}}, "Si_O_Si_bridges": 41, "oxygens_on_one_Si": 15, "O_O_bonds": 0}, "structure_from_the_learned_potentials": {"cell_angstrom": [10.5, 10.5, 30.0], "elements": "O O O Si O O Si O O Si Si Si O O Si Si O Si O Si O Si Si Si O O Si O Si O O O Si Si O O Si O O Si O O Si O O O O O O O O O O Si O Si Si O O Si O O O O O O O O Si O O O O Hf Hf O O O O O O O O Hf Hf O O Hf O O O Hf O O O O Hf Hf O O O O Hf O Hf O O O Hf O Hf Hf O O O O O Hf Hf Hf O O O Hf Hf O O Hf O Hf O O O Hf O Hf O O O O Hf O Hf O O Ce O O Ce W O W O O Ce O W O O O O O O O O O O W O Ce O O", "tags": "0110111100111100010000100000110111010111101111010000110011100111100010102121122122212112121111111122221112222122121112211221221112222211211222111111111111111111111111111111", "positions_angstrom": [[9.99, 1.163, 5.309], [8.699, 1.652, 9.829], [10.159, 5.662, 16.943], [6.334, 0.602, 7.099], [10.387, 8.185, 9.23], [9.374, 10.299, 15.802], [9.195, 3.023, 10.529], [1.0, 10.311, 10.331], [8.33, 4.993, 7.802], [7.31, 4.896, 9.066], [1.087, 2.918, 8.736], [4.339, 8.944, 9.724], [8.836, 9.707, 10.49], [0.107, 3.501, 9.886], [10.016, 8.405, 7.69], [2.273, 7.023, 6.919], [2.165, 5.665, 6.021], [0.585, 6.662, 11.956], [5.89, 4.426, 8.385], [10.462, 2.546, 6.098], [2.137, 4.033, 8.09], [7.879, 7.685, 5.876], [9.032, 3.587, 13.534], [8.198, 4.75, 6.185], [9.816, 9.944, 7.189], [5.176, 10.099, 6.547], [4.969, 8.501, 6.769], [7.59, 0.715, 6.081], [4.134, 3.493, 17.774], [6.872, 6.31, 9.771], [8.616, 7.689, 7.313], [8.103, 1.894, 17.384], [1.839, 2.703, 15.928], [10.379, 9.166, 10.509], [2.608, 6.528, 8.444], [7.978, 4.041, 10.238], [9.007, 10.452, 5.864], [9.954, 4.765, 14.192], [4.319, 6.077, 10.52], [7.762, 0.335, 9.945], [2.543, 1.25, 11.882], [3.49, 7.952, 6.325], [5.765, 6.789, 10.863], [1.394, 6.315, 13.37], [9.45, 2.897, 12.13], [1.954, 9.976, 13.741], [8.546, 9.016, 5.112], [6.707, 0.503, 11.17], [6.987, 0.029, 8.464], [0.841, 7.789, 6.968], [8.214, 6.169, 5.342], [1.482, 3.083, 5.738], [2.969, 8.233, 10.221], [2.641, 0.922, 13.486], [6.249, 7.796, 6.031], [5.566, 3.624, 6.986], [2.867, 6.629, 10.012], [6.303, 6.594, 12.35], [2.135, 1.856, 9.335], [2.477, 4.132, 6.506], [10.492, 2.224, 7.681], [1.538, 4.288, 15.619], [5.477, 8.471, 10.825], [3.82, 10.485, 9.874], [7.61, 4.299, 13.486], [5.664, 2.043, 7.299], [4.088, 3.887, 6.358], [4.992, 8.235, 8.358], [2.376, 0.669, 10.386], [6.736, 4.058, 5.938], [1.606, 6.074, 10.839], [9.41, 3.754, 5.755], [3.582, 0.367, 22.874], [9.069, 0.374, 20.757], [2.17, 5.624, 23.359], [9.214, 2.418, 14.665], [2.41, 9.104, 21.235], [8.79, 2.125, 24.839], [8.792, 9.121, 24.84], [2.499, 5.584, 21.169], [1.055, 0.374, 23.074], [6.306, 3.875, 23.074], [0.733, 9.125, 24.886], [6.375, 5.621, 19.725], [10.086, 0.373, 24.466], [4.954, 9.052, 20.849], [6.812, 0.9, 15.038], [2.171, 9.124, 23.359], [10.043, 5.569, 20.561], [8.791, 5.625, 24.841], [4.122, 4.956, 17.076], [9.024, 3.771, 20.76], [7.69, 2.107, 21.214], [5.439, 2.444, 17.59], [7.692, 5.639, 21.293], [3.015, 10.112, 16.403], [3.716, 7.336, 20.759], [6.446, 2.065, 19.39], [8.834, 7.368, 22.881], [3.541, 9.122, 24.832], [8.834, 0.369, 22.883], [0.732, 2.125, 24.887], [6.418, 9.104, 19.452], [2.688, 7.863, 19.048], [1.098, 1.983, 19.206], [6.307, 0.376, 23.073], [3.581, 3.871, 22.876], [1.053, 3.874, 23.071], [4.834, 7.374, 24.461], [10.214, 2.13, 20.848], [7.422, 9.125, 23.367], [2.169, 2.125, 23.358], [10.171, 9.096, 20.971], [5.98, 2.124, 24.887], [5.022, 4.127, 19.204], [0.314, 8.278, 11.796], [7.568, 0.317, 19.384], [4.834, 0.373, 24.459], [10.086, 3.873, 24.465], [1.115, 9.186, 19.468], [5.045, 7.105, 18.955], [1.056, 7.373, 23.073], [6.307, 7.375, 23.076], [3.658, 3.88, 20.777], [4.834, 3.874, 24.46], [5.981, 5.624, 24.888], [7.642, 9.08, 21.2], [3.506, 6.752, 17.492], [2.004, 6.947, 15.958], [7.421, 2.125, 23.366], [3.539, 2.122, 24.829], [3.541, 5.625, 24.831], [0.734, 5.623, 24.885], [10.086, 7.373, 24.465], [7.579, 7.325, 19.308], [9.007, 7.4, 20.773], [3.583, 7.37, 22.874], [2.405, 2.18, 21.181], [4.975, 2.061, 20.776], [8.831, 3.872, 22.883], [7.421, 5.625, 23.368], [5.98, 9.126, 24.887], [3.801, 0.344, 20.68], [2.886, 3.168, 18.873], [10.393, 7.394, 19.121], [8.102, 6.424, 13.511], [6.661, 9.177, 17.142], [5.006, 5.687, 21.149], [5.905, 10.192, 12.994], [0.727, 5.928, 15.085], [1.808, 1.949, 14.467], [8.393, 1.25, 15.801], [0.82, 9.021, 17.427], [7.274, 6.623, 15.634], [4.678, 0.563, 16.473], [10.401, 3.788, 18.993], [0.228, 5.6, 18.635], [9.607, 6.047, 11.953], [1.939, 5.576, 18.405], [7.332, 8.658, 14.069], [5.104, 0.196, 18.911], [2.39, 0.351, 19.265], [4.808, 7.373, 16.136], [10.055, 7.319, 14.916], [10.366, 0.341, 19.155], [3.398, 2.605, 16.437], [0.933, 2.043, 17.08], [6.358, 8.173, 15.673], [7.556, 3.894, 19.353], [1.043, 9.293, 15.556], [4.236, 0.98, 13.819], [5.094, 9.316, 14.759]]}, "structure_after_r2SCAN": {"cell_angstrom": [10.5, 10.5, 30.0], "elements": "O O O Si O O Si O O Si Si Si O O Si Si O Si O Si O Si Si Si O O Si O Si O O O Si Si O O Si O O Si O O Si O O O O O O O O O O Si O Si Si O O Si O O O O O O O O Si O O O O Hf Hf O O O O O O O O Hf Hf O O Hf O O O Hf O O O O Hf Hf O O O O Hf O Hf O O O Hf O Hf Hf O O O O O Hf Hf Hf O O O Hf Hf O O Hf O Hf O O O Hf O Hf O O O O Hf O Hf O O Ce O O Ce W O W O O Ce O W O O O O O O O O O O W O Ce O O", "tags": "0110111100111100010000100000110111010111101111010000110011100111100010102121122122212112121111111122221112222122121112211221221112222211211222111111111111111111111111111111", "positions_angstrom": [[9.99, 1.163, 5.309], [8.684, 1.619, 9.703], [10.156, 5.3, 16.744], [6.334, 0.602, 7.099], [10.349, 8.142, 9.225], [9.385, 9.984, 15.621], [9.193, 2.956, 10.45], [0.999, 10.231, 10.289], [8.33, 4.993, 7.802], [7.31, 4.896, 9.066], [1.1, 2.9, 8.721], [4.337, 8.884, 9.731], [8.841, 9.699, 10.509], [0.123, 3.465, 9.878], [10.016, 8.405, 7.69], [2.273, 7.023, 6.919], [2.165, 5.665, 6.021], [0.541, 6.541, 11.874], [5.89, 4.426, 8.385], [10.462, 2.546, 6.098], [2.137, 4.033, 8.09], [7.879, 7.685, 5.876], [8.994, 3.294, 13.439], [8.198, 4.75, 6.185], [9.816, 9.944, 7.189], [5.176, 10.099, 6.547], [4.969, 8.501, 6.769], [7.59, 0.715, 6.081], [4.139, 3.162, 17.556], [6.879, 6.294, 9.793], [8.616, 7.689, 7.313], [8.134, 1.562, 17.279], [1.822, 2.395, 15.746], [10.367, 9.106, 10.512], [2.608, 6.528, 8.444], [7.986, 4.003, 10.209], [9.007, 10.452, 5.864], [9.898, 4.504, 14.027], [4.303, 5.997, 10.478], [7.768, 0.309, 9.921], [2.548, 1.187, 11.782], [3.49, 7.952, 6.325], [5.729, 6.702, 10.868], [1.352, 6.112, 13.252], [9.434, 2.663, 12.023], [2.062, 9.684, 13.486], [8.546, 9.016, 5.112], [6.697, 0.468, 11.132], [6.987, 0.029, 8.464], [0.841, 7.789, 6.968], [8.214, 6.169, 5.342], [1.482, 3.083, 5.738], [2.986, 8.172, 10.274], [2.676, 0.665, 13.322], [6.249, 7.796, 6.031], [5.566, 3.624, 6.986], [2.857, 6.579, 10.007], [6.2, 6.422, 12.355], [2.129, 1.784, 9.248], [2.477, 4.132, 6.506], [10.492, 2.224, 7.681], [1.526, 3.971, 15.391], [5.477, 8.392, 10.833], [3.812, 10.417, 9.799], [7.558, 3.976, 13.373], [5.664, 2.043, 7.299], [4.088, 3.887, 6.358], [4.992, 8.235, 8.358], [2.369, 0.6, 10.301], [6.736, 4.058, 5.938], [1.569, 5.999, 10.749], [9.41, 3.754, 5.755], [3.58, -0.019, 22.629], [9.075, -0.005, 20.525], [2.168, 5.238, 23.114], [9.222, 2.116, 14.54], [2.405, 8.727, 20.982], [8.788, 1.739, 24.594], [8.79, 8.735, 24.595], [2.495, 5.207, 20.914], [1.053, -0.012, 22.829], [6.304, 3.489, 22.829], [0.731, 8.739, 24.641], [6.375, 5.256, 19.494], [10.084, -0.013, 24.221], [4.945, 8.679, 20.613], [6.831, 0.611, 14.933], [2.169, 8.738, 23.114], [10.067, 5.199, 20.345], [8.789, 5.239, 24.596], [4.134, 4.609, 16.823], [9.019, 3.407, 20.529], [7.688, 1.733, 20.963], [5.442, 2.104, 17.375], [7.702, 5.258, 21.044], [3.0, 9.75, 16.194], [3.703, 6.961, 20.522], [6.47, 1.683, 19.177], [8.832, 6.982, 22.636], [3.539, 8.736, 24.587], [8.832, -0.017, 22.638], [0.73, 1.739, 24.642], [6.416, 8.715, 19.246], [2.68, 7.498, 18.795], [1.099, 1.617, 19.012], [6.305, -0.01, 22.828], [3.579, 3.485, 22.631], [1.051, 3.488, 22.826], [4.832, 6.988, 24.216], [10.208, 1.759, 20.634], [7.42, 8.739, 23.122], [2.167, 1.739, 23.113], [10.17, 8.721, 20.726], [5.978, 1.738, 24.642], [4.997, 3.793, 18.969], [0.264, 8.168, 11.776], [7.558, -0.076, 19.164], [4.832, -0.013, 24.214], [10.084, 3.487, 24.22], [1.113, 8.818, 19.221], [5.042, 6.739, 18.711], [1.054, 6.987, 22.828], [6.305, 6.989, 22.83], [3.655, 3.514, 20.542], [4.832, 3.488, 24.215], [5.979, 5.237, 24.643], [7.643, 8.691, 20.963], [3.521, 6.397, 17.266], [1.97, 6.645, 15.794], [7.419, 1.739, 23.12], [3.537, 1.736, 24.584], [3.539, 5.239, 24.586], [0.732, 5.237, 24.64], [10.084, 6.987, 24.22], [7.583, 6.952, 19.069], [9.012, 7.027, 20.539], [3.581, 6.984, 22.629], [2.4, 1.798, 20.93], [4.97, 1.692, 20.527], [8.829, 3.486, 22.638], [7.419, 5.239, 23.122], [5.978, 8.74, 24.642], [3.789, -0.027, 20.447], [2.892, 2.794, 18.643], [10.405, 7.013, 18.891], [8.076, 6.112, 13.396], [6.623, 8.822, 16.96], [5.015, 5.33, 20.918], [5.969, 10.003, 12.919], [0.69, 5.634, 14.955], [1.783, 1.601, 14.318], [8.423, 0.943, 15.689], [0.801, 8.703, 17.18], [7.215, 6.302, 15.481], [4.636, 0.248, 16.359], [10.397, 3.424, 18.785], [0.257, 5.226, 18.438], [9.57, 5.915, 11.816], [1.968, 5.189, 18.196], [7.335, 8.393, 13.94], [5.098, -0.17, 18.673], [2.395, -0.019, 19.015], [4.72, 7.078, 15.835], [9.991, 7.004, 14.78], [10.373, -0.018, 18.93], [3.384, 2.272, 16.233], [0.9, 1.734, 16.879], [6.308, 7.854, 15.488], [7.541, 3.528, 19.121], [1.054, 9.002, 15.316], [4.277, 0.741, 13.642], [5.093, 9.079, 14.588]]}, "run_times": ["melt and quench of 2 cells with the learned potential PET-MAD, 64 runs (172 atoms): 3,196 to 5,453 s each on 4 vCPUs (AMD EPYC).", "r²SCAN relaxation, 128 runs (172 atoms): 432 to 8,788 s each on 16 vCPUs (AMD EPYC, Intel Xeon).", "HSE06 single point, 4 runs (172 atoms): 599 to 1,943 s each on 16 vCPUs (AMD EPYC, Intel Xeon)."]}